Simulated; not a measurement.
{"formula": "Sc2Co3", "space_group": "Immm", "property": "relaxed structure and formation energy", "method": {"name": "r²SCAN", "program": "dft", "known_error": "On magnetic metals in our tests, it missed measured formation enthalpies by 0.08 eV per atom and volumes by 2% on average. Its competing phases and elements may have used any of our builds. Put on one zero, their energies agreed within 0.13 meV per atom in nine of ten, but about one magnetic run in fifty ended in another state."}, "notes": ["A learned potential took the relaxation's first steps, and DFT finished it. No distortion of lower symmetry was looked for, except any that an order of spins or orbitals brings, so the crystal may be unstable against one.", "The hull is built from a list of measured and predicted phases of these elements, in the same method. Most of those were relaxed by a learned potential and then loosely by DFT, which in a few left the potential's cell as it was.", "In our tests the cohesive energies of 22 transition metals missed by 0.4 eV per atom on average, and a compound carries its elements' errors in proportion.", "The states at the Fermi level are averaged over about 0.1 eV.", "A label such as Co1 counts that element's sites, in the structure's order.", "The formation energy is relative to hcp Sc (ferromagnetic in r²SCAN, unlike the real metal; the moments lower that metal by about 40 meV per Sc atom) and ferromagnetic fcc Co (lower in r²SCAN than its usual form).", "Our list of phases has no other structure of this formula, so none was compared.", "r²SCAN puts the magnetic metals Cr, Fe and Co too low in energy beside many of their compounds, so one that has been made can seem unstable, most of all where that element is among its competing phases. In our tests, the formation energies of CoSb, Co₂P, Zr₂Co, HfCo₂, FeGe, FeSi and Cr₃Si lay about 0.1 to 0.2 eV per atom above measured ones, but those of Pt's alloys with Cr or Fe (CrPt₃, FePt, FePt₃ and Fe₃Pt) lay about as far below.", "r²SCAN can give a metal moments that are too large, or that the real one lacks, and can choose the wrong order."], "caution": "Some of these results are doubtful; see the notes after them.", "structure": {"cell": {"a": 4.042, "b": 4.742, "c": 8.005}, "sites": [["Sc", "4i", 0, 0, 0.3046], ["Co", "2b", 0, 0.5, 0.5], ["Co", "4g", 0, 0.2595, 0]], "relaxed_in": "r²SCAN", "before_relaxation": {"source": "a calculated one from the Alexandria database", "space_group": "Immm", "cell": {"a": 3.927, "b": 4.921, "c": 7.834}, "sites": [["Sc", "4i", 0, 0, 0.2996], ["Co", "2b", 0, 0.5, 0.5], ["Co", "4g", 0, 0.2672, 0]]}}, "values": {"formation_energy_eV_per_atom": -0.218, "energy_above_hull_meV_per_atom": 66, "cohesive_energy_eV_per_atom": 4.66, "band_gap_eV": 0.0, "states_at_fermi_level_per_eV_per_atom": 0.61, "unenhanced_sommerfeld_coefficient_mJ_per_K2_per_mol_of_atoms": 1.44, "density_g_per_cm3": 5.77, "volume_Å3_per_atom": 15.34, "magnetic_order": "antiferromagnetic", "kind_of_order_is_decided_in_this_method": false, "net_moment_μB_per_formula_unit": 0.0, "dimensions_of_bonding": 3, "is_polar": false, "nearest_neighbours_Å": {"Co–Co": 2.28, "Sc–Co": 2.73}, "neighbours": {"Sc": "10 Co at 2.73 to 3.17 Å and 5 Sc (1 at 3.13 and 4 at 3.24 Å)", "Co1": "4 Co at 2.37 Å and 8 Sc (4 at 2.84 and 4 at 3.17 Å) [distorted icosahedron]", "Co2": "4 Co (1 at 2.28, 2 at 2.37 and 1 at 2.46 Å) and 6 Sc (2 at 2.73 and 4 at 2.80 Å)"}, "lowest_mixture_of_other_formulas": [{"formula": "ScCo2", "space_group": "Fd-3m", "share_of_atoms": 0.6, "formation_energy_eV_per_atom": -0.275, "structure_is_from": "the Materials Project"}, {"formula": "ScCo", "space_group": "Pm-3m", "share_of_atoms": 0.4, "formation_energy_eV_per_atom": -0.295, "structure_is_from": "the Materials Project"}], "energy_above_that_mixture_meV_per_atom": 66}, "notes_on_the_results": {"notes": ["The magnetic order is undecided, since the lowest states are too close to rank with confidence.", "Against the structure on which the magnetic orders were first compared, the lowest one's relaxation strains the crystal by up to 3.6%."]}, "run_times": {"relaxation_and_ground_state": ["The learned potential PET-OMat, first guess at the structure, which DFT may not use (5 atoms): 9 s on 4 vCPUs (AMD EPYC).", "r²SCAN single point, 9 runs: from 10 s (5 atoms, 128 k-points, spin-polarised) to 94 s (10 atoms, 300 k-points, spin-polarised, light settings) on 4 vCPUs (Intel Xeon), summing to 5.0 min.", "r²SCAN single point, 7 runs (10 atoms, spin-polarised): from 8 s to 35 s (both of those: 300 k-points, light settings) on 16 vCPUs, summing to 2.2 min.", "r²SCAN relaxation, 3 runs (spin-polarised): from 7 s (10 atoms, 252 k-points, 7 steps) to 25 s (10 atoms, 240 k-points, 11 steps) on 16 vCPUs, summing to 45 s.", "r²SCAN single point with band energies (10 atoms, 540 k-points, bands at 250 k-points, spin-polarised): 11 s on 16 vCPUs (AMD EPYC).", "Together these used 71 vCPU-minutes."]}}